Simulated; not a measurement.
{"formula": "CsNdS2", "space_group": "R-3m", "property": "electric field gradients and quadrupole couplings", "method": {"name": "r²SCAN+rVV10", "program": "our DFT code", "known_error": "In our tests on 74 crystals, 83 quadrupole couplings of various elements lay typically 10% from the measured ones, and within 25% four times in five, though small ones can be far off."}, "notes": ["The gradients are for atoms at rest. Vzz is the tensor's principal value of largest size. A coupling is the size of eQVzz/h, for the isotope's tabulated quadrupole moment Q (Stone, IAEA, INDC(NDS)-0833, 2021).", "Any hyperfine field from the 4f moments of Nd is left out.", "The remaining notes are on the crystal's structure and ground state.", "Nd is calculated as trivalent, with its 4f electrons held in the core, so their moment and levels are left out. Its PAW file is pslibrary's, regenerated with an added f projector that was set by agreement with VASP.", "The gap in r²SCAN+rVV10 is usually too narrow, but the 4f levels that are left out, above all Pr's and Tb's, can really lie inside a wide gap, and make the real one narrower still."], "structure": {"cell": {"a": 4.206, "c": 24.178}, "sites": [["Cs", "3a", 0, 0, 0], ["Nd", "3b", 0, 0, 0.5], ["S", "6c", 0, 0, 0.2296]], "relaxed_in": "r²SCAN+rVV10", "starting_structure": "a calculated one from the Materials Project"}, "values": {"sites": {"Cs": {"Vzz_1e21_V_per_m2": -15.1, "asymmetry": 0.0, "isotope": "133Cs", "quadrupole_coupling_size_MHz": 1.25, "highest_NQR_line_MHz": 0.269}, "Nd": {"Vzz_1e21_V_per_m2": null}, "S": {"Vzz_1e21_V_per_m2": -0.018, "asymmetry": 0.0, "Vzz_axis": "along c", "isotope": "33S", "quadrupole_coupling_size_MHz": 0.03, "highest_NQR_line_MHz": 0.015}}}, "ground_state": {"method": "r²SCAN+rVV10", "program": "our DFT code", "energy_above_hull_meV_per_atom": 0, "magnetic_order_without_4f_moments": "none"}, "notes_on_the_results": {"notes": ["In 10²¹ V/m², Vzz comes out as +4.83 (asymmetry 0.00) at Nd. That isn't given as a value, since the 4f electrons are frozen as a round shell, which leaves out their own gradient.", "By Löwdin's projections, S's p orbital along the axis of Vzz holds 1.59 electrons, and the two across it 1.60 each on average. These counts move charge from anions to cations, so they compare only between sites with like neighbours, and to about 0.03 electron. In our tests an imbalance of under 0.2 electron followed the gradient poorly."]}, "run_times": {"this_property": ["Our DFT code, r²SCAN+rVV10 single point with electric field gradients (4 atoms, 392 k-points): 8 s on 4 vCPUs (AMD EPYC).", "Our DFT code, r²SCAN+rVV10 single point (4 atoms, 392 k-points): 10 s on 4 vCPUs (AMD EPYC).", "Together these used 72 vCPU-seconds."]}}